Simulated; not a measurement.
{"formula": "SrHfO3", "space_group": "R-3", "property": "Bader charges", "method": {"name": "r²SCAN, with Bader's analysis of the density", "program": "our DFT code", "known_error": "In our tests on over 100 crystals, our DFT code's and VASP's mean charges of an element differed by 0.01 e in the median, and by about 0.3 e at most, in perchlorates, where our DFT code's match a calculation with all the electrons."}, "notes": ["A Bader charge is not an oxidation state: in a salt it's usually smaller, and in an alloy it also counts how the atoms share the space.", "Our own script averages the atoms' charges, and gives any maximum of the density on a bond between two like atoms of a non-metal or metalloid to those atoms.", "The values leave out spin–orbit coupling.", "The remaining notes are on the crystal's structure and ground state.", "The gap in r²SCAN is typically 20 to 30% too narrow, by our tests."], "caution": "The crystal's structure or ground state is in some doubt; see the notes after the results.", "values": {"mean_charges_e": {"Sr": 1.62, "Hf": 2.66, "O": -1.43}, "mean_basin_volumes_Å3": {"Sr": 16.9, "Hf": 10.3, "O": 15.6}}, "structure": {"cell": {"a": 5.648, "c": 16.065}, "sites": [["Sr", "6c", 0, 0, 0.134], ["Hf", "6c", 0, 0, 0.3456], ["O", "18f", 0.0153, 0.4059, 0.9264]], "relaxed_in": "r²SCAN", "starting_structure": "a calculated one from the Open Quantum Materials Database"}, "ground_state": {"method": "r²SCAN", "program": "our DFT code", "energy_above_hull_meV_per_atom": 86, "magnetic_order": "none"}, "notes_on_the_results": {"notes": ["The remaining notes are on the crystal's structure and ground state.", "The crystal lies 86 meV per atom above another structure of this formula, one from the Materials Project in space group Pnma."]}, "run_times": {"this_property": ["Our DFT code, r²SCAN single point with Bader charges (10 atoms, 320 k-points): 21 s on 4 vCPUs (Intel Xeon)."]}}